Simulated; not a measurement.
{"formula": "AgCu4F7", "space_group": "Imm2", "property": "Bader charges", "method": {"name": "r²SCAN+U (U = 3 eV on Cu), with Bader's analysis of the density", "program": "our DFT code", "known_error": "In our tests on over 100 crystals, our DFT code's and VASP's mean charges of an element differed by 0.01 e in the median, and by about 0.3 e at most, in perchlorates, where our DFT code's match a calculation with all the electrons."}, "notes": ["Sites are numbered by element in the order of the structure's list, and are given only where an element's atoms differ by 0.05 e or more.", "A Bader charge is not an oxidation state: in a salt it's usually smaller, and in an alloy it also counts how the atoms share the space.", "Our own script averages the atoms' charges, and gives any maximum of the density on a bond between two like atoms of a non-metal or metalloid to those atoms.", "The remaining notes are on the crystal's structure and ground state.", "In our tests on five chlorides and bromides, the gap in r²SCAN with a U was up to 1.5 eV too narrow. We have tested no fluoride, whose gap may be several eV too narrow.", "r²SCAN+U can choose the wrong magnetic order, or give one to a crystal that really has none.", "Where Cu is beyond divalent, the gap and the moments can be false: r²SCAN with a U gave both to LaCuO₃, whose films are paramagnetic metals (Wang et al., arXiv:2504.07369, 2025)."], "caution": "The crystal's structure or ground state is in some doubt; see the notes after the results.", "structure": {"cell": {"a": 3.876, "b": 16.15, "c": 4.746}, "sites": [["Ag", "2a", 0, 0, 0], ["Cu", "4d", 0, 0.2425, 0.4737], ["Cu", "4d", 0, 0.4241, 0.1446], ["F", "2b", 0, 0.5, 0.8284], ["F", "4d", 0, 0.1278, 0.4849], ["F", "4d", 0, 0.2562, -0.0214], ["F", "4d", 0, 0.3586, 0.4772]], "relaxed_in": "r²SCAN+U (U = 3 eV on Cu)", "starting_structure": "a calculated one from the Alexandria database"}, "values": {"mean_charges_e": {"Ag": 0.64, "Cu": 1.11, "F": -0.73}, "charges_of_unlike_sites_e": {"Cu1": 1.4, "Cu2": 0.83, "F1": -0.69, "F2": -0.74, "F3": -0.75, "F4": -0.7}, "mean_basin_volumes_Å3": {"Ag": 20.4, "Cu": 10.3, "F": 12.4}}, "ground_state": {"method": "r²SCAN+U", "program": "our DFT code", "energy_above_hull_meV_per_atom": 136, "magnetic_order": "antiferromagnetic"}, "notes_on_the_results": {"notes": ["The remaining notes are on the crystal's structure and ground state.", "The lowest calculated mixture of competing phases rests on the fitted energy of Cu, with which that metal's compounds are usually off by 0.1 eV for each of its atoms, and seldom by over 0.3. Alloys and other metal-rich compounds of Cu are left out in r²SCAN+U, and one of them might lower the mixture."]}, "run_times": {"this_property": ["Our DFT code, r²SCAN+U single point with Bader charges (24 atoms, 400 k-points, spin-polarised): 5.2 min on 16 vCPUs (AMD EPYC)."]}}